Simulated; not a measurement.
{"formula": "Cu2SnS3", "space_group": "Cc", "property": "the optical frequencies, with the atoms that move in each", "method": {"name": "lattice dynamics at Γ, starting from the crystal as relaxed in vdW-DF2", "program": "VASP 6.6.1", "run_in": "vdW-DF2", "as_run": ["VASP calculated the vibrations at Γ from displacements in vdW-DF2, for the relaxed crystal."], "in_general": "The harmonic frequencies at the zone centre of the primitive cell are calculated in the ground state's own method and magnetic order, for a metal or an insulator. They leave out the longitudinal shift, anharmonicity and the rest of the zone, so they can't show that a crystal is stable. Against 15 or more crystals' measurements, r²SCAN's and HSE06's highest frequency was typically 2 or 3% off, more if soft. Our DFT code gives the force constants, or VASP the forces on displaced atoms, from which our own scripts take them. The scripts impose the crystal's symmetry and the acoustic sum rule, and find the modes."}, "notes": ["VASP calculated the vibrations at Γ from displacements in vdW-DF2, for the relaxed crystal."], "structure": {"cell": {"a": 6.932, "b": 12.009, "c": 6.965, "beta": 109.72}, "sites": [["Cu", "4a", 0, 0.0813, 0], ["Cu", "4a", 0.0141, 0.2432, 0.4968], ["Sn", "4a", 0.0205, 0.4083, 0.0128], ["S", "4a", 0.3737, 0.0919, 0.1147], ["S", "4a", 0.3789, 0.2598, 0.6335], ["S", "4a", 0.4063, 0.416, 0.1345]], "relaxed_in": "vdW-DF2", "starting_structure": "a measured one from the Crystallography Open Database"}, "values": {"lowest_optical_vibration_at_Γ_in_cm⁻¹": 52, "highest_vibration_at_Γ_without_the_longitudinal_shift_in_cm⁻¹": 291}, "notes_on_the_results": {"notes": ["Optical vibrations at Γ in cm⁻¹, each with the element that has the largest share of its kinetic energy: 52 (64% Cu), 52 (67% Cu), 56 (77% Cu), 63 (67% Cu), 68 (69% Cu), 68 (59% Cu), 72 (68% Cu), 74 (75% Cu), 82 (58% Cu), 84 (58% Cu), 101 (60% Cu), 108 (50% Cu), 120 (77% Cu), 121 (80% Cu), 124 (64% Cu), 173 (83% S), 174 (86% S), 183 (75% S), 199 (78% S), 200 (82% S), 210 (95% S), 216 (87% S), 224 (95% S), 227 (89% S), 232 (91% S), 236 (93% S), 240 (87% S), 242 (86% S), 256 (98% S), 264 (85% S), 272 (87% S), 286 (80% S), 291 (82% S).", "Each element's frequency in cm⁻¹, if one of its atoms moved in every primitive cell, all in step, with the other atoms held, as a root mean square over sites and directions: Cu 98, Sn 138 and S 217. The root mean square of all the frequencies at Γ, with the three acoustic ones as zero, is 173 cm⁻¹."]}, "run_times": {"this_calculation": ["VASP, vdW-DF2 forces in one displaced cell for Γ phonons, 36 runs (12 atoms, 7×7×7 k-mesh): 6.7 to 15 min each on 16 vCPUs, summing to 6.1 h."]}}